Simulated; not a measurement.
{"formula": "HfZr2Ni3PdAs4", "space_group": "Pm", "property": "Seebeck coefficient against doping and temperature", "of": {"carriers": "holes"}, "method": {"name": "Boltzmann equation at a constant relaxation time, on HSE06's bands with spin–orbit coupling, as our own script fitted them to its levels and r²SCAN's", "program": "The DFT code and BoltzTraP2 26.3.1", "known_error": "In our tests on five undoped semimetals at 300 K, it had the wrong sign in two, and missed the measured coefficients by 8 to 79 μV/K, while it gave another, Fe₂VAl, a false gap of about 1 eV. In later tests with the DFT code on ScAs and WSi₂, whose bands overlap by over 1 eV, it had the right signs, and missed their small coefficients by up to 7 μV/K. Our only test on a doped crystal whose bands overlap by over 0.1 eV in r²SCAN was Cu₃SbSe₄, which is really a semiconductor, and there it missed measured coefficients by up to 370 μV/K."}, "notes": ["BoltzTraP2 interpolated the bands from 663 k-points that symmetry leaves distinct, and misses further points near the edges by about 2 meV.", "Each mass is that of one parabolic band with as many holes and the same conductivity or Seebeck coefficient. Those are of the holes alone, and count the undoped crystal's own among them.", "The values without an axis are for grains of all orientations side by side. In so low a symmetry the axes are the conductivity's principal ones, which are found anew at each doping and temperature.", "While one sign of carrier conducts, the coefficient depends on how the relaxation time changes with energy, and not on its length. The second set of values has scattering in proportion to the density of states, which in doped crystals missed measurements by more, nearly always falling short, and sometimes had the wrong sign. Among undoped semimetals it had the measured sign in CoSi, NbP, NbAs, TaAs and ScAs, but on r²SCAN's bands not in Fe₂VAl.", "Doping only moves the Fermi level in the static crystal's bands, which is crude at 10²¹ per cm³. Phonon drag and polarons are left out, and whether the crystal can be so doped or so heated isn't calculated."], "caution": "Some of these results are doubtful; see the notes after them.", "structure": {"cell": {"a": 6.509, "b": 3.841, "c": 7.263, "beta": 91.3}, "sites": [["Hf", "1a", 0, 0, 0], ["Zr", "1b", 0.0581, 0.5, 0.6204], ["Zr", "1b", 0.5495, 0.5, 0.4758], ["Ni", "1a", 0.8912, 0, 0.3632], ["Ni", "1b", 0.1407, 0.5, 0.2496], ["Ni", "1b", 0.6791, 0.5, 0.8605], ["Pd", "1a", 0.3814, 0, 0.7516], ["As", "1a", 0.2647, 0, 0.4018], ["As", "1a", 0.7689, 0, 0.6799], ["As", "1b", 0.2925, 0.5, 0.9546], ["As", "1b", 0.7671, 0.5, 0.1777]], "relaxed_in": "r²SCAN", "starting_structure": "a calculated one from the Open Quantum Materials Database"}, "values": {"net_doping_per_cm3": [1e+18, 1e+19, 1e+20, 1e+21], "seebeck_coefficient_microvolt_per_K": {"300 K": [6, 6, 9, 13], "600 K": [4, 5, 8, 20], "900 K": [0, 0, 4, 20]}, "seebeck_coefficient_with_scattering_by_density_of_states_microvolt_per_K": {"300 K": [-3, -2, 4, 3], "600 K": [3, 3, 5, 8], "900 K": [10, 10, 10, 6]}, "seebeck_coefficient_by_axis_microvolt_per_K": {"best conducting": {"300 K": [24, 24, 26, 20], "600 K": [34, 34, 37, 36], "900 K": [38, 38, 41, 44]}, "second": {"300 K": [-11, -11, -9, 3], "600 K": [-23, -22, -20, -4], "900 K": [-34, -34, -32, -18]}, "third": {"300 K": [-3, -2, 0, 1], "600 K": [-12, -12, -9, 2], "900 K": [-26, -26, -22, 1]}}, "conductivity_over_relaxation_time_1e18_per_ohm_m_s": {"300 K": [29, 29, 29, 38], "600 K": [31, 31, 31, 38], "900 K": [33, 33, 33, 38]}, "conductivity_over_relaxation_time_by_axis_1e18_per_ohm_m_s": {"best conducting": {"300 K": [37, 38, 40, 65], "600 K": [41, 41, 43, 64], "900 K": [45, 45, 47, 64]}, "second": {"300 K": [33, 33, 32, 32], "600 K": [35, 34, 34, 32], "900 K": [36, 36, 36, 32]}, "third": {"300 K": [16, 16, 16, 17], "600 K": [17, 17, 17, 17], "900 K": [18, 18, 18, 17]}}, "undoped_seebeck_coefficient_microvolt_per_K": {"300 K": 6, "600 K": 4, "900 K": 0}, "undoped_seebeck_coefficient_with_scattering_by_density_of_states_microvolt_per_K": {"300 K": -3, "600 K": 3, "900 K": 10}, "undoped_seebeck_coefficient_by_axis_microvolt_per_K": {"best conducting": {"300 K": 24, "600 K": 34, "900 K": 38}, "second": {"300 K": -11, "600 K": -23, "900 K": -34}, "third": {"300 K": -3, "600 K": -12, "900 K": -26}}, "undoped_conductivity_over_relaxation_time_1e18_per_ohm_m_s": {"300 K": 29, "600 K": 31, "900 K": 33}, "undoped_conductivity_over_relaxation_time_by_axis_1e18_per_ohm_m_s": {"best conducting": {"300 K": 37, "600 K": 41, "900 K": 45}, "second": {"300 K": 33, "600 K": 35, "900 K": 36}, "third": {"300 K": 16, "600 K": 17, "900 K": 18}}, "undoped_carriers_of_each_sign_per_cm3": {"300 K": 3.6e+20, "600 K": 4.1e+20, "900 K": 5.1e+20}, "fermi_level_below_the_valence_band_top_eV": {"300 K": [0.31, 0.32, 0.33, 0.47], "600 K": [0.31, 0.31, 0.33, 0.47], "900 K": [0.32, 0.32, 0.33, 0.47]}, "conductivity_mass_in_electron_masses": {"300 K": [0.63, 0.63, 0.66, 0.84], "600 K": [0.67, 0.68, 0.7, 0.91], "900 K": [0.76, 0.76, 0.78, 1.0]}, "seebeck_mass_in_electron_masses": {"300 K": [0.8, 0.8, 0.85, 0.79], "600 K": [0.75, 0.75, 0.77, 0.72], "900 K": [0.72, 0.72, 0.73, 0.67]}, "highest_power_factor_over_relaxation_time_1e10_W_per_m_K2_s": {"300 K": 0.65, "600 K": 1.5, "900 K": 1.5}, "doping_at_that_power_factor_per_cm3": {"300 K": 6e+20, "600 K": 9e+20, "900 K": 1e+21}, "seebeck_coefficient_at_that_power_factor_microvolt_per_K": {"300 K": 14, "600 K": 20, "900 K": 20}, "overlap_of_these_bands_eV": 0.52}, "ground_state": {"method": "r²SCAN", "program": "dft", "energy_above_hull_meV_per_atom": 36, "magnetic_order": "none"}, "notes_on_the_results": {"notes": ["The bands are r²SCAN's, corrected by a fit to HSE06's own levels at 54 k-points. Near the edges the fit misses a point that is left out of it by about 11 meV, on average.", "The bands have an overlap of 0.52 eV, against an overlap of 0.36 eV in r²SCAN with spin–orbit coupling. A narrow gap or an overlap can change much with the method, and these results with it. HSE06 was made self-consistent on a thin k-mesh, which can widen a narrow gap by about 0.05 eV.", "Within 0.3 eV of their top, the valence bands have maxima at the zone-boundary point k = (0.5, 0, 0) (one valley). Here k is in the reciprocal axes of the conventional cell. Valleys with a barrier of under 15 meV between them count as one.", "If the real crystal has a gap, even HSE06 may leave it too narrow or closed, since the structure was relaxed without one, which can move the bonds that set it.", "The undoped crystal's own electrons and holes change the coefficient by 10 μV/K or more up to 10²¹ per cm³ at 300 K, up to 10²¹ at 600 K and up to 10²¹ at 900 K, and the second set's often at heavier doping and lower temperature too. Those values hang on the overlap, and on giving electrons and holes the same relaxation time.", "The undoped values hang on the overlap, and the coefficient above all on the assumption that electrons and holes have the same relaxation time. At 300 K the two sets disagree even in its sign, so the bands alone don't settle it.", "The highest power factor is sought among the dopings of 10¹⁷ to 10²¹ per cm³ that give the coefficient the carriers' own sign, and leave the Fermi level within 0.5 eV of the overlap. At 900 K it is still rising at one of those limits. At 300, 600 and 900 K its coefficient is under 100 μV/K in size, so the carriers' own conduction of heat would leave a poor thermoelectric."]}, "run_times": {"this_property": ["r²SCAN+SOC single point with band energies, 14 runs (11 atoms, 288 k-points): from 80 s (bands at 27 k-points) to 3.1 min (bands at 65 k-points) on 16 vCPUs, summing to 31 min.", "Gaussian-process model of a hybrid's correction to the bands, 4 runs: 2 to 6 s each on 4 vCPUs (AMD EPYC), summing to 15 s.", "HSE06+SOC single point with band energies, 6 runs (11 atoms, 30 k-points, light settings): from 2.0 min (bands at 6 k-points) to 4.4 min (bands at 9 k-points) on 32 vCPUs (Intel Xeon), summing to 18 min.", "BoltzTraP2, band interpolation and Boltzmann transport (11 atoms, 20 bands, 663 irreducible k-points): 43 s on 4 vCPUs (AMD EPYC).", "BoltzTraP2, band interpolation and search for valleys (11 atoms, 20 bands, 663 irreducible k-points): 30 s on 4 vCPUs (AMD EPYC).", "Together these used 18 vCPU-hours."]}}